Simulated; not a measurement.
{"formula": "C12H14Cl2O5S", "space_group": "P-1", "property": "orbital make-up of the electronic states", "method": {"name": "r²SCAN+rVV10, with Löwdin's projections of the states", "program": "our DFT code", "known_error": "In our tests on 61 crystals, our DFT code and VASP agreed within 0.05 eV on a centre and 1 point on a share nine times in ten, but another choice of orbitals often changes a share by 10 to 60% of itself, and typically moves a centre by 0.1 eV, or by 0.3 for an early metal's d and 0.7 for a metal's p."}, "notes": ["Our DFT code projects the states on free atoms' orbitals, made orthogonal by Löwdin's method, and our own script averages over energy, so counts and shares are approximate.", "A shell's centre is the mean energy of the middle 80% of its filled states, over all its element's atoms, and its marks are the means around their 10% and 90% points. Its count includes its share of the bonds, so a formally empty shell has one too.", "Energies are from the valence-band top, and states are counted down to −12 eV. A shell may have gaps between its marks, so its centre is a mean and needn't be a level. Weight in a distant band can pull a mark far out, and the centre too.", "The shares of the highest filled and the lowest empty state are means over any states that are degenerate with them. Those within 0.3 eV can differ, since a flatter band nearby can outweigh that state.", "The rest of the states lies in shells that aren't named, such as most elements' outer s, or in no orbital, as between the atoms.", "The remaining notes are on the crystal's structure and ground state.", "In a crystal of molecules, the gap in r²SCAN+rVV10 was typically 35 to 45% narrower than by G₀W₀ in our tests."], "caution": "Some of these results are doubtful; see the notes after them.", "values": {"filled_shells": {"C 2p": {"electrons_per_atom": 2.7, "centre_eV": -5.4, "lower_mark_eV": -9.1, "upper_mark_eV": -1.4}, "H 1s": {"electrons_per_atom": 0.6, "centre_eV": -6.1, "lower_mark_eV": -10.1, "upper_mark_eV": -3.5}, "O 2p": {"electrons_per_atom": 4.7, "centre_eV": -4.22, "lower_mark_eV": -8.7, "upper_mark_eV": -1.1}, "S 3p": {"electrons_per_atom": 2.7, "centre_eV": -4.9, "lower_mark_eV": -6.9, "upper_mark_eV": -0.9}, "Cl 3p": {"electrons_per_atom": 5.1, "centre_eV": -3.21, "lower_mark_eV": -6.5, "upper_mark_eV": -1.9}}, "shares_within_0.3_eV_of_the_valence_band_top_percent": {"C 2p": 69, "O 2p": 27, "Cl 3p": 2, "the rest": 2}, "shares_within_0.3_eV_of_the_conduction_band_bottom_percent": {"C 2p": 72, "O 2p": 20, "H 1s": 4, "Cl 3p": 1, "the rest": 4}, "shares_of_the_highest_filled_state_percent": {"C 2p": 68, "O 2p": 27, "Cl 3p": 3, "the rest": 1}, "shares_of_the_lowest_empty_state_percent": {"C 2p": 71, "O 2p": 18, "H 1s": 5, "Cl 3p": 1, "the rest": 5}}, "structure": {"cell": {"a": 7.981, "b": 8.833, "c": 11.183, "alpha": 106.33, "beta": 103.83, "gamma": 103.99}, "sites": [["C", "2i", 0.0058, 0.219, 0.0988], ["C", "2i", 0.0154, 0.0846, 0.7502], ["C", "2i", 0.0239, 0.8328, 0.0361], ["C", "2i", 0.1109, 0.1516, 0.8974], ["C", "2i", 0.1462, 0.7769, 0.8612], ["C", "2i", 0.1885, 0.9406, 0.2703], ["C", "2i", 0.1948, 0.881, 0.131], ["C", "2i", 0.2097, 0.3977, 0.5413], ["C", "2i", 0.2637, 0.8406, 0.3497], ["C", "2i", 0.3187, 0.8185, 0.9545], ["C", "2i", 0.3446, 0.8701, 0.0893], ["C", "2i", 0.4311, 0.4532, 0.7859], ["H", "2i", 0.0334, 0.9652, 0.7052], ["H", "2i", 0.0762, 0.1714, 0.7071], ["H", "2i", 0.1391, 0.2495, 0.1701], ["H", "2i", 0.1107, 0.4194, 0.5909], ["H", "2i", 0.1875, 0.4339, 0.455], ["H", "2i", 0.2037, 0.2673, 0.5107], ["H", "2i", 0.2416, 0.7297, 0.7171], ["H", "2i", 0.3116, 0.4656, 0.8139], ["H", "2i", 0.3992, 0.1492, 0.3184], ["H", "2i", 0.4087, 0.8647, 0.3646], ["H", "2i", 0.4344, 0.8134, 0.9209], ["H", "2i", 0.4277, 0.3235, 0.7552], ["H", "2i", 0.4044, 0.1199, 0.8657], ["H", "2i", 0.4433, 0.4678, 0.1328], ["O", "2i", 0.1243, 0.7348, 0.7318], ["O", "2i", 0.2763, 0.1897, 0.9515], ["O", "2i", 0.2902, 0.1112, 0.3426], ["O", "2i", 0.4285, 0.7013, 0.6978], ["O", "2i", 0.4909, 0.0901, 0.82], ["S", "2i", 0.4349, 0.5238, 0.6508], ["Cl", "2i", 0.1508, 0.6201, 0.2648], ["Cl", "2i", 0.2418, 0.9023, 0.5101]], "relaxed_in": "r²SCAN+rVV10", "starting_structure": "a measured one from the Crystallography Open Database"}, "ground_state": {"method": "r²SCAN+rVV10", "program": "our DFT code", "energy_above_hull_meV_per_atom": 225, "magnetic_order": "none"}, "notes_on_the_results": {"notes": ["What a shell has below the lowest energy that is counted, as in the 2s bands of N, O and F, is left out, so its count can be short. That limit may run through a band here, so the marks and centres of H 1s may depend on it.", "The remaining notes are on the crystal's structure and ground state.", "Its volume ends 7% smaller than in the measured structure from which it began. The calculation leaves out thermal and zero-point expansion."]}, "run_times": {"this_property": ["Our DFT code, r²SCAN+rVV10 single point with density of states (68 atoms, 48 k-points, 336-point k-mesh for the density of states): 5.4 min on 16 vCPUs (Intel Xeon)."]}}